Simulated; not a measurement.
{"formula": "NdPO4", "space_group": "P2_1/c", "property": "the elastic constants, and the bulk, shear and Young's moduli", "method": {"name": "small strains, starting from the crystal as relaxed in vdW-DF2", "program": "VASP 6.6.1", "run_in": "vdW-DF2", "as_run": ["VASP strained the relaxed crystal, in vdW-DF2."], "in_general": "The cell is strained slightly along each independent direction, its atoms are relaxed, and the elastic constants are read from the stresses, in the ground state's own method and magnetic order. The moduli are Hill's means for a dense polycrystal at 0 K. They say how a perfect crystal gives at first, and nothing of when it yields or breaks. Our DFT code, VASP or ABINIT gives the forces and stresses, and our own scripts fit the constants to them. Outside our DFT code they also relax the atoms, and they correct VASP's stress for its cutoff.", "caveats": ["Our PAW files hold the 4f electrons of Nd in the core, as those of a trivalent ion, so its 4f moments and levels are left out unless a method treats that shell by name."]}, "notes": ["VASP strained the relaxed crystal, in vdW-DF2."], "structure": {"cell": {"a": 6.573, "b": 7.118, "c": 8.317, "beta": 126.22}, "sites": [["Nd", "4e", 0.1856, 0.1565, 0.2824], ["P", "4e", 0.3093, 0.6605, 0.1978], ["O", "4e", 0.1195, 0.6689, 0.6183], ["O", "4e", 0.1892, 0.5053, 0.2501], ["O", "4e", 0.3371, 0.6018, 0.0305], ["O", "4e", 0.4159, 0.2099, 0.1244]], "relaxed_in": "vdW-DF2", "starting_structure": "a measured one from the Crystallography Open Database"}, "values": {"bulk_modulus_in_GPa": 112, "shear_modulus_in_GPa": 55, "Young's_modulus_in_GPa": 141}, "notes_on_the_results": {"notes": ["Elastic constants in GPa (atoms relaxed under strains of about 1%, x along a and y in the plane of a and b): C₁₁ = 233, C₁₂ = 64.3, C₁₃ = 67.5, C₂₂ = 206, C₂₃ = 69.9, C₃₃ = 177, C₄₄ = 52.1, C₅₅ = 45.9, C₆₆ = 48.0, C₁₅ = −0.1, C₂₅ = −15.9, C₃₅ = −12.8, C₄₆ = −11.6.", "A polycrystal, by Hill's mean: bulk modulus 112 GPa, shear modulus 54.7 GPa, Young's modulus 141 GPa, Poisson's ratio 0.29."]}, "run_times": {"this_calculation": ["The learned potential PET-OMat, finite-difference Hessian to precondition DFT's relaxation, 9 runs (24 atoms): 13 to 18 s each on 4 vCPUs (AMD EPYC), summing to 2.3 min.", "VASP, vdW-DF2 relaxation in a fixed cell for the elastic constants, 9 runs (24 atoms, 60 k-points): from 3.3 min (2 steps) to 9.6 min (4 steps) on 32 vCPUs, summing to 58 min.", "Together these used 31 vCPU-hours."]}}